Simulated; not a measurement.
{"formula": "C4H6BCrF5N2", "space_group": "C2/c", "property": "effective masses", "method": {"name": "r²SCAN+rVV10 without spin–orbit coupling or phonons, as the bare bands' conductivity masses, averaged over each edge's carriers at 300 K", "program": "The DFT code and BoltzTraP2 26.3.1", "known_error": "We have no test on magnets or on bands as narrow as its electrons' and holes', whose masses depend strongly on the functional, and whose real carriers often hop as small polarons."}, "notes": ["A carrier's mass is the harmonic mean over directions.", "The distance to the next band is the least at one k-point, among the states within 0.1 eV of the edge.", "The moments are held in their order, which a real crystal may have lost at 300 K. Another order, even of nearly the same energy, can halve or double a heavy mass.", "Values are capped at 50 mₑ. A heavier mass is only rough, and the interpolation's noise can make it far too light.", "Coordinates of k are in the reciprocal axes of the conventional cell.", "The remaining notes are on the crystal's structure and ground state.", "Without a U, the gap in r²SCAN+rVV10 of a compound with moments on an open d shell can be several times too narrow.", "r²SCAN+rVV10 can choose the wrong magnetic order, or give one to a crystal that really has none."], "caution": "Some of these results are doubtful; see the notes after them.", "structure": {"cell": {"a": 11.542, "b": 9.941, "c": 7.103, "beta": 91.32}, "sites": [["Cr", "4a", 0, 0, 0], ["B", "4e", 0, 0.3082, 0.25], ["C", "8f", 0.1668, 0.3239, 0.7541], ["C", "8f", 0.2423, 0.1089, 0.1421], ["N", "8f", 0.1666, 0.0581, 0.061], ["H", "8f", 0.0928, 0.3092, 0.8444], ["H", "8f", 0.141, 0.3844, 0.6323], ["H", "8f", 0.1985, 0.2261, 0.7082], ["F", "4e", 0, 0.9201, 0.25], ["F", "8f", 0.0503, 0.2247, 0.3918], ["F", "8f", 0.0865, 0.3867, 0.1732]], "relaxed_in": "r²SCAN+rVV10", "starting_structure": "a calculated one from the Open Quantum Materials Database"}, "values": {"electron_mass_mₑ": 5.1, "electron_masses_by_direction_mₑ": {"normal to the ab plane": 2.0, "along a": 17, "along b": 23}, "electron_density_of_states_mass_mₑ": 6.0, "effective_density_of_conduction_states_at_300_K_per_cm3": 3.7e+20, "conduction_bottom_at": "zone-boundary point k = (0.5, 0.5, 0)", "distance_to_the_next_conduction_band_of_its_spin_eV": 0.35, "hole_mass_mₑ": "over 50", "hole_masses_by_direction_mₑ": {"along c": "over 50", "normal to the bc plane": "over 50", "along b": "over 50"}, "hole_density_of_states_mass_mₑ": 27, "effective_density_of_valence_states_at_300_K_per_cm3": 3.5e+21, "valence_top_at": "zone-boundary point k = (1, 0, −0.5)", "distance_to_the_next_valence_band_of_its_spin_eV": 0.75}, "ground_state": {"method": "r²SCAN+rVV10", "program": "dft", "energy_above_hull_meV_per_atom": 231, "magnetic_order": "antiferromagnetic"}, "notes_on_the_results": {"notes": ["Holes, whose edge lies at the zone-boundary point k = (1, 0, −0.5): 270 mₑ along c, 870 normal to the bc plane and 900 along b, with a harmonic mean of 500. Their density-of-states mass, with all bands and valleys, is 26.7 mₑ. At the edge's own wavevector, the next band of its spin lies 0.76 eV lower. Among the states within 0.1 eV of the edge, that vertical distance falls to about 0.75 eV.", "HSE06 puts the conduction bottom at zone-boundary point k = (1, 0, 0), so the electrons' masses may differ from these.", "The gap of these bands, 2.02 eV, is well under HSE06's, 4.33, but HSE06 can overstate the gaps of such compounds, so either may be the nearer."]}, "run_times": {"this_property": ["r²SCAN+rVV10 single point with band energies, 4 runs (38 atoms, 96 k-points, spin-polarised): from 40 s (bands at 74 k-points) to 97 s (bands at 320 k-points) on 16 vCPUs (AMD EPYC), summing to 4.8 min.", "BoltzTraP2, band interpolation and Boltzmann transport (38 atoms, 6 bands, 337 irreducible k-points): 4 s on 4 vCPUs (AMD EPYC).", "Together these used 78 vCPU-minutes."]}}